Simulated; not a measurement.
{"formula": "CmHBr2", "space_group": "P6_3/mmc", "property": "electric field gradients and quadrupole couplings", "method": {"name": "r²SCAN+rVV10", "program": "dft", "known_error": "In our tests on 74 crystals, none a known magnet or with a U, 83 quadrupole couplings lay typically 10% from the measured ones, but small ones can be far off, and in four salts with nearly degenerate d orbitals Fe's Mössbauer splittings were mostly 1.6 to 3 times too large."}, "notes": ["The gradients are for atoms at rest. Vzz is the tensor's principal value of largest size. A coupling is the size of eQVzz/h, for the isotope's tabulated quadrupole moment Q (Stone, IAEA, INDC(NDS)-0833, 2021).", "Spin–orbit coupling is left out, which can move the gradients at and beside Cm. In our tests it moved some heavy elements' by next to nothing, and Bi's in Bi₂Se₃ by over half.", "The gradients are those of the magnetic state, whose order, uneven filling of the orbitals or slight distortion can give a site a gradient or an asymmetry that the structure's symmetry forbids. Where it makes a site's atoms differ, the largest is given. An NQR line leaves out the hyperfine field of that order, which would split it.", "Our tests had no ²H.", "The remaining notes are on the crystal's structure and ground state.", "Nearly all the compounds of Cm from which the hull is built are copies of like elements' compounds, so a missing competing phase is likelier than usual.", "The gap of a halide in r²SCAN+rVV10 is typically 25 to 35% too narrow, by our tests.", "With spin–orbit coupling a gap in r²SCAN+rVV10 is usually too narrow, so it needn't be nearer the real one than the gap without.", "r²SCAN+rVV10 can choose the wrong magnetic order, or give one to a crystal that really has none."], "values": {"sites": {"Cm": {"Vzz_1e21_V_per_m2": null}, "H": {"Vzz_1e21_V_per_m2": -0.47, "asymmetry": 0.02, "isotope": "2H", "quadrupole_coupling_size_MHz": 0.033, "highest_NQR_line_MHz": 0.025}, "Br": {"Vzz_1e21_V_per_m2": 3.44, "asymmetry": 0.02, "Vzz_axis": "along c", "isotope": "79Br", "quadrupole_coupling_size_MHz": 25.7, "highest_NQR_line_MHz": 12.8}}}, "structure": {"cell": {"a": 3.907, "c": 14.011}, "sites": [["Cm", "2b", 0, 0, 0.25], ["H", "2c", "1/3", "2/3", 0.25], ["Br", "4f", "1/3", "2/3", 0.6116]], "relaxed_in": "r²SCAN+rVV10", "starting_structure": "a calculated one, made by putting other elements into a structure from the Materials Project or the Crystallography Open Database, with its cell estimated from like compounds, by learned potentials and a fit to DFT's volumes"}, "ground_state": {"method": "r²SCAN+rVV10", "program": "dft", "energy_above_hull_meV_per_atom": 0, "magnetic_order": "antiferromagnetic"}, "notes_on_the_results": {"notes": ["In 10²¹ V/m², Vzz comes out as +21.2 (asymmetry 0.02) at Cm. That isn't given as a value, since the f shell may be partly filled, and this calculation can't be relied on for which of its orbitals are filled.", "Among the atoms of Br, Vzz lies along 2 different directions.", "By Löwdin's projections, Br's p orbital along the axis of Vzz holds 1.75 electrons, and the two across it 1.76 each on average. These counts move charge from anions to cations, so they compare only between sites with like neighbours, and to about 0.03 electron. In our tests an imbalance of under 0.2 electron followed the gradient poorly."]}, "run_times": {"this_property": ["r²SCAN+rVV10 single point with electric field gradients (16 atoms, 150 k-points, spin-polarised): 32 s on 16 vCPUs (Intel Xeon).", "r²SCAN+rVV10 single point (16 atoms, 150 k-points, spin-polarised): 24 s on 16 vCPUs (Intel Xeon).", "Together these used 15 vCPU-minutes."]}}